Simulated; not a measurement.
{"formula": "LiH4IO6·H2O", "space_group": "P-1", "property": "orbital make-up of the electronic states", "method": {"name": "r²SCAN+rVV10, with Löwdin's projections of the states", "program": "our DFT code", "known_error": "In our tests on 61 crystals, our DFT code and VASP agreed within 0.05 eV on a centre and 1 point on a share nine times in ten, but another choice of orbitals often changes a share by 10 to 60% of itself, and typically moves a centre by 0.1 eV, or by 0.3 for an early metal's d and 0.7 for a metal's p."}, "notes": ["Our DFT code projects the states on free atoms' orbitals, made orthogonal by Löwdin's method, and our own script averages over energy, so counts and shares are approximate.", "A shell's centre is the mean energy of the middle 80% of its filled states, over all its element's atoms, and its marks are the means around their 10% and 90% points. Its count includes its share of the bonds, so a formally empty shell has one too.", "What a shell has below the lowest energy that is counted, as in the 2s bands of N, O and F, is left out, so its count can be short.", "Energies are from the valence-band top, and states are counted down to −12 eV. A shell may have gaps between its marks, so its centre is a mean and needn't be a level. Weight in a distant band can pull a mark far out, and the centre too.", "The shares of the highest filled and the lowest empty state are means over any states that are degenerate with them. Those within 0.3 eV can differ, since a flatter band nearby can outweigh that state.", "These states are calculated without spin–orbit coupling, which would split I 5p.", "The remaining notes are on the crystal's structure and ground state.", "The gap in r²SCAN+rVV10 is typically 20 to 30% too narrow, by our tests."], "caution": "Some of these results are doubtful; see the notes after them.", "values": {"filled_shells": {"H 1s": {"electrons_per_atom": 0.3, "centre_eV": -6.33, "lower_mark_eV": -8.8, "upper_mark_eV": -3.5}, "I 5p": {"electrons_per_atom": 1.5, "centre_eV": -6.53, "lower_mark_eV": -7.7, "upper_mark_eV": -3.7}, "O 2p": {"electrons_per_atom": 5.0, "centre_eV": -2.59, "lower_mark_eV": -6.9, "upper_mark_eV": -0.5}}, "shares_within_0.3_eV_of_the_valence_band_top_percent": {"O 2p": 98, "the rest": 2}, "shares_within_0.3_eV_of_the_conduction_band_bottom_percent": {"O 2p": 50, "H 1s": 8, "I 5p": 1, "the rest": 42}, "shares_of_the_highest_filled_state_percent": {"O 2p": 98, "the rest": 2}, "shares_of_the_lowest_empty_state_percent": {"O 2p": 45, "H 1s": 9, "I 5p": 1, "the rest": 45}}, "structure": {"cell": {"a": 5.538, "b": 5.683, "c": 9.536, "alpha": 101.06, "beta": 95.65, "gamma": 114.56}, "sites": [["Li", "2i", 0.2512, 0.2321, 0.0107], ["H", "2i", 0.139, 0.9168, 0.4171], ["H", "2i", 0.1777, 0.8604, 0.1464], ["H", "2i", 0.2164, 0.7633, -0.0109], ["H", "2i", 0.2014, 0.5445, 0.2832], ["H", "2i", 0.3136, 0.9514, 0.7348], ["H", "2i", 0.4466, 0.704, 0.5609], ["I", "2i", 0.3314, 0.3879, 0.7143], ["O", "2i", 0.0611, 0.7693, 0.3251], ["O", "2i", 0.1484, 0.8754, 0.0473], ["O", "2i", 0.2786, 0.428, 0.2372], ["O", "2i", 0.3229, 0.1099, 0.8043], ["O", "2i", 0.3356, 0.5634, 0.8934], ["O", "2i", 0.335, 0.1959, 0.5393], ["O", "2i", 0.3259, 0.6719, 0.6344]], "relaxed_in": "r²SCAN+rVV10", "starting_structure": "a measured one from the Crystallography Open Database"}, "ground_state": {"method": "r²SCAN+rVV10", "program": "our DFT code", "energy_above_hull_meV_per_atom": 20, "magnetic_order": "none"}, "notes_on_the_results": {"notes": ["The rest of the states lies in shells that aren't named, such as most elements' outer s, or in no orbital, as between the atoms. At the conduction-band bottom it is so large that the named shells are a poor description. Most metals' empty p shells aren't projected on, so their neighbours' counts and shares take in part of that weight."]}, "run_times": {"this_property": ["Our DFT code, r²SCAN+rVV10 single point with density of states (30 atoms, 75 k-points, 726-point k-mesh for the density of states): 65 s on 16 vCPUs (AMD EPYC)."]}}